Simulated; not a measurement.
{"film": "amorphous In–Ga–Sn–Zn oxide (In:Ga:Sn:Zn = 2:1:1:2)", "defect": "one H in an oxygen vacancy", "series": "Single H atoms in oxygen vacancies in amorphous In–Ga–Sn–Zn oxide (In:Ga:Sn:Zn = 2:1:1:2), from site to site", "method": "Plane-wave PAW DFT in our DFT code, at the one k-point (¼, ¼, ¼) and at the film's own fixed lattice. r²SCAN found the structures, with the middle of a smooth cutoff at 330 eV in the searches and then at 540 eV. HSE06, DD-PBE0 and HISS are single points at those structures, at 510 eV. DD-PBE0 has 1/ε∞ = 0.259 of exact exchange, by the film's calculated ε∞, and HISS is a double range-separated hybrid. An even number of electrons was relaxed without spin, and then tested for a lower magnetic state in r²SCAN, but in the hybrids only at saddles with a narrow gap. \"HSE06, relaxed\" is no single point, but has each structure converged again in HSE06. At each charge DFT relaxed starting structures about the site, and for a full shell that stayed there a learned potential proposed more. The lowest form at the site was taken, which needn't be the lowest in the cell. Where hops were searched, it then settled, step by step, into any lower minimum that it reaches with its electrons kept, either over less than 0.2 eV or, if that minimum is no hop away, by a way no higher than its lowest hop. Values are for the settled form unless they say otherwise. Only forms with the H on metal were searched, and a hydroxyl beside trapped electrons may lie lower, as one did by 1.1 eV in r²SCAN in a cell of amorphous SnO₂. Further electrons count as the defect's if a metal within 4.2 Å of the H has a good share of them, so their trap may be a new bond beside it. Some starts at −1 moved metals, an O or the H by 1 to 3 Å to make room for one, and how fast such a form arises is unknown. The learned potential followed up only the first round of those starts, and only where that gave a new or lower form. A formation energy has the Fermi level at the conduction edge, counts O from ½O₂ and H from ½H₂ at rest, and has Kumagai and Oba's correction for a charge's images. A level (q/q′) is the Fermi level at which those charges tie. Levels are counted from the same method's conduction edge in the perfect cell, with its atoms at rest, so a negative one is in the gap and a positive one in the band. That edge is at Γ, from a 2×2×2 mesh. Electrons that spread over more than a quarter of the atoms are the band's, and give no value. Atoms' shares and charges, lengths and harmonic wavenumbers are r²SCAN's. A free energy adds the ideal gas and three modes for each atom that comes or goes, and no other change in the film's vibrations or edges. To see whether the glass itself had relaxed, each full shell's form was undone, with any missing O put back in the best of up to 25 holes. A form one hop away wasn't, and may include such a gain. It's the end of one of the lowest few hops, and others may end lower. A metal counts as bonded to O and to H within 2.65 and 2.45 Å for In, 2.35 and 2.2 Å for Ga, 2.6 and 2.35 Å for Sn and 2.5 and 2.25 Å for Zn. A bond to O is broken or made if it passes that by 0.15 Å on both sides. Coordinates are in Å from the O, the vacant site, the H or the middle of two H.", "film's_making": "The film is modelled by 6 cubic and periodic cells of 145 atoms, with no surface and no hydrogen of their own. They're fully oxidised (In at +3, Ga at +3, Sn at +4, Zn at +2), so no cation dopes them, and they have no carriers. A learned potential cooled each from a melt, at 30 K/ps from 1,900 to 700 K, at no pressure. Its cations began mixed at random, and cells so small can't show whether they would separate. 1 more of this film's cells was dropped for beginning to crystallise. r²SCAN relaxed the cells to zero pressure, though a cube keeps a shear stress, mostly of 1 to 2 GPa, and aged them: it put a vacancy (neutral, and +2) or a proton at each O, or a hydride beside each metal atom, relaxed, undid that and relaxed again, and kept forms that were over 0.04 eV lower with no O–O or metal–metal bond. A wider search can still find lower ones. A sputtered or ALD film isn't made so, and its structure may differ.", "known_errors": "A random sample of defects was repeated, across some tens of amorphous oxides of In or Sn with various other cations. At the same structures, 34 r²SCAN levels differed in VASP by 0.03 eV, and 70 formation energies by 0.05 (root mean squares; 2 and 4% of the gap). From each method's conduction edge, 136 levels lay on average 0.53 eV higher in r²SCAN than in the RPA with G₀W₀'s edge, and 0.38 higher in HSE06 (20 and 14% of G₀W₀'s gap). DD-PBE0's and HISS's differed from the RPA's by 2 and 4% of it (root mean squares), though their gaps are 19 and 23% wider. None of those was a one-electron level, or that of a hydroxyl's own search. The following tests are of the same methods in amorphous In–Ga–Zn oxides, and not in this film. At 34 sites r²SCAN's search was repeated with twice the effort and another seed. Of their 60 forms, 49 kept their energy within 0.05 eV. Seven came out lower, by up to 0.4 eV (about 30% of r²SCAN's gap), and four higher, by up to 0.75. Forms in five compositions were relaxed again in cells eight times as large, in r²SCAN at the lower cutoff and with no new search. Some bare vacancies then gave their electrons to the band, and fell by 0.4 to 1.5 eV (30% of r²SCAN's gap or more), so the small cell can hold forms that a film wouldn't. They were all three neutral ones whose filled level lay within 0.3 eV of the conduction edge, three of 13 from there to 0.7, and seven of nine at +1 within 0.6, but none of 13 deeper forms. With electrons kept at the defect, 39 levels moved by 0.05 eV (root mean square; 4% of that gap), and 81 formation energies by 0.06, but 20 others, in which more than five atoms move over 0.5 Å, by 0.18 (15%). Those tests were made before starts that rearrange the film were added at −1. With about twice the starts, that form's energy then stayed within 0.05 eV at 11 of 16 sites, fell at two, by up to 0.7 eV (about half of r²SCAN's gap), and rose at three, by up to 0.5. In cells eight times as large, 20 forms with two electrons trapped beside one H were relaxed again too. Five of the nine whose filled level lay over r²SCAN's conduction edge or within 0.3 eV of it gave them to the band, but none of 11 deeper ones. With their electrons kept, their levels moved by 0.05 eV (root mean square; 3% of r²SCAN's gap).", "lab_check": "Nothing that this method gives for defects in this film has been checked against measurements. Against six measured amorphous oxides with Sn or Mg, HSE06's gaps were on average 31% too narrow, and HISS's and DD-PBE0's 12 and 15% off (root mean squares). What follows is of the same method in oxides of In, Ga and Zn alone. We found no measured thermodynamic level or formation energy of this defect in an amorphous film, so those and their trends with composition are unchecked. In crystalline ZnO, r²SCAN makes H on an O site a shallow donor, as is observed. Five of hydrogen's harmonic wavenumbers in crystalline ZnO and In₂O₃ were 5.3% from measured ones in r²SCAN (root mean square, with the stretches' anharmonicity taken out), which just misses our bar of 5%. This defect's two were 8% low and 5% high. HSE06's gap of amorphous InGaZnO₄ is 21% under measured ones, and DD-PBE0's and HISS's are 8 to 9% over.", "cell": {"atoms": "In20 Ga10 Sn10 Zn20 O85", "side_Å": 12.12, "film's_density_g/cm³": 6.36}, "site": "cell 5, site 96 (In2Sn), an O that was chosen at random, apart from its cell's others", "that_O_in_the_perfect_film": {"its_metals_(and_how_many_O_each_has)": "Sn at 2.02 Å (6 O), In at 2.10 Å (5 O), In at 2.16 Å (7 O)", "Bader_charge_e": -1.27, "electron's_potential_energy_over_the_mean_at_O_eV": 0.53, "atoms_within_3.5_Å_xyz": "O 0.00 0.00 0.00; Sn 1.61 1.21 0.20; In 0.05 -1.45 -1.52; In -1.56 1.28 -0.77; O 0.08 2.57 0.33; O -0.40 -2.71 0.13; O -0.73 0.27 -2.64; O 2.81 -0.53 0.25; O 1.67 0.83 2.31; O 2.00 1.31 -1.84; O -3.01 -0.63 0.03; O -1.60 -0.92 2.51; In -0.14 0.32 3.26; O -2.42 1.97 1.15"}, "cell's_gap_eV": {"r²SCAN": 1.31, "HSE06": 2.38, "DD-PBE0": 3.16, "HISS": 3.33, "HSE06, relaxed": 2.43}, "calculated_static_permittivity_in_the_correction": 14.9, "charges": [{"charge": "+1", "starting_structures": "28", "hydrogen_is": "H on metal", "hydrogen": [{"nearest_O_Å": 2.432, "its_metals": "Sn at 1.82 Å (5 O), In at 1.94 Å (4 O)", "Bader_charge_e": -0.45}], "from_the_chosen_site_Å": 0.91, "film's_change": {"furthest_move": "O by 0.87 Å", "move_over_0.5_Å": "2 O and 1 Zn", "bonds_broken": "1 In–O and 3 Zn–O", "bonds_made": "1 In–O and 2 Zn–O"}, "atoms_within_3.5_Å_xyz": "H 0.00 0.00 0.00; Sn 1.00 1.48 0.34; In -0.65 -1.00 -1.52; O -1.37 -2.01 0.13; O 2.38 -0.07 0.55; O -0.83 2.25 0.74; O -1.40 0.84 -2.21; O 1.33 1.77 -1.66; O 1.04 1.26 2.49; In -2.49 1.91 -0.68; O 0.97 -1.38 -2.74; In 2.15 -0.75 2.49; O -2.31 -0.30 2.49", "H's_wavenumbers_cm⁻¹": [1694, 832, 753], "formation_energy_eV": {"r²SCAN": 2.28, "HSE06": 2.15, "DD-PBE0": 2.49, "HISS": 2.53, "HSE06, relaxed": 2.19}, "of_which_the_images'_correction_in_r²SCAN_eV": 0.08, "to_add_for_a_free_energy_eV": {"for its O, against 0.2 bar of O₂": {"100 °C": -0.4}, "for its H, against 0.05 bar of H₂": {"100 °C": 0.32}, "note": "Those two gases can't be in equilibrium together. In H₂, water sets a far lower potential for O, which wasn't calculated."}}, {"charge": "0", "starting_structures": "7, of which 5 gave electrons to the conduction band", "hydrogen_is": "H on metal", "hydrogen": [{"nearest_O_Å": 2.55, "its_metals": "Sn at 1.87 Å (5 O), In at 2.09 Å (3 O)", "Bader_charge_e": -0.47}], "trapped_electrons": {"of_the_highest_filled_level": "In with 3 O has 31% (and gains 0.59 e)"}, "from_the_chosen_site_Å": 0.69, "film's_change": {"furthest_move": "In by 2.34 Å", "move_over_0.5_Å": "2 In and 4 O", "bonds_broken": "6 In–O and 1 Zn–O", "bonds_made": "3 In–O, 1 Ga–O and 1 Sn–O"}, "trapped_electrons'_Kohn–Sham_level_eV": {"r²SCAN": -0.12, "HSE06": -0.65, "DD-PBE0": -1.38, "HISS": -1.24, "HSE06, relaxed": -0.65}, "formation_energy_eV": {"r²SCAN": 4.95, "HSE06": 4.78, "DD-PBE0": 4.8, "HISS": 5.08, "HSE06, relaxed": 4.78}}, {"charge": "−1", "starting_structures": "76, of which 53 gave electrons to the conduction band", "hydrogen_is": "H on metal", "hydrogen": [{"nearest_O_Å": 2.531, "its_metals": "Sn at 1.82 Å (5 O), In at 1.96 Å (4 O)", "Bader_charge_e": -0.45}], "trapped_electrons": {"of_the_highest_filled_level": "In with 4 O has 25% (and gains 0.74 e), In with 4 O has 9% (and gains 0.32 e)", "closest_of_those_metals": "In–In at 3.04 Å, against 3.50 in the perfect film"}, "from_the_chosen_site_Å": 0.6, "film's_change": {"furthest_move": "O by 1.25 Å", "move_over_0.5_Å": "1 O and 1 Zn", "bonds_broken": "1 In–O and 1 Zn–O", "bonds_made": "1 Zn–O"}, "atoms_within_3.5_Å_xyz": "H 0.00 0.00 0.00; Sn 1.19 1.37 0.11; In -0.47 -1.35 -1.34; O 2.51 -0.25 0.25; O -0.53 2.47 0.23; O -1.08 0.61 -2.34; O 0.27 -2.65 0.25; O 1.17 1.07 2.25; O 1.58 1.56 -1.92; In -2.27 1.69 -0.92; O -2.02 -0.50 2.27; In 2.29 -0.95 2.19; In -0.68 0.74 3.23; O 1.13 -1.61 -2.76", "H's_wavenumbers_cm⁻¹": [1603, 849, 812], "trapped_electrons'_Kohn–Sham_level_eV": {"r²SCAN": 0.09, "HSE06": -0.39, "DD-PBE0": -1.09, "HISS": -0.82, "HSE06, relaxed": -0.54}, "formation_energy_eV": {"r²SCAN": 4.42, "HSE06": 4.07, "DD-PBE0": 3.77, "HISS": 4.1, "HSE06, relaxed": 4.01}, "of_which_the_images'_correction_in_r²SCAN_eV": 0.08, "to_add_for_a_free_energy_eV": {"for its O, against 0.2 bar of O₂": {"100 °C": -0.4}, "for its H, against 0.05 bar of H₂": {"100 °C": 0.32}, "note": "Those two gases can't be in equilibrium together. In H₂, water sets a far lower potential for O, which wasn't calculated."}}], "level_(+1/−1)_from_the_conduction_edge_eV": {"r²SCAN": 1.07, "HSE06": 0.96, "DD-PBE0": 0.64, "HISS": 0.79, "HSE06, relaxed": 0.91}, "stable_charge_at_the_conduction_edge,_before_any_hop": {"r²SCAN": "+1", "HSE06": "+1", "DD-PBE0": "+1", "HISS": "+1", "HSE06, relaxed": "+1"}, "those_methods_agree_on_it": true, "notes": ["At charge 0, in r²SCAN, the highest filled level lies over the conduction edge or within 0.6 eV of it, so in a larger cell the band may take its electrons.", "At charge 0, the form given is a separate and much higher structure, and not the lowest charge's form with one electron fewer, so no level is taken from it.", "At charge −1, in r²SCAN, the highest filled level lies over the conduction edge or within 0.3 eV of it, so in a larger cell the band may take its electrons."], "note_on_the_runs": "A run of rough relaxations has up to four, with the time of all and the steps of the longest.", "run_times": ["rough r²SCAN relaxations of a search, in our DFT code, 39 runs (145 atoms): 60 to 2,414 s each on 4 vCPUs (AMD EPYC, AMD EPYC 9755, Intel Xeon).", "relaxations with a learned potential, and not DFT, 2 runs (145 atoms): 4 s each on one shared H100.", "r²SCAN relaxation and single point, in our DFT code, 4 runs (145 atoms): 131 to 325 s each on 8 vCPUs (AMD EPYC, Intel Xeon).", "single points in HSE06, DD-PBE0, HISS, with the search for lower states, in our DFT code, 4 runs (145 atoms): 37 to 142 s each on one H100.", "HSE06 relaxation and single point, in our DFT code, 4 runs (145 atoms): 21 to 52 s each on one H100.", "r²SCAN force constants by finite differences, in our DFT code, 3 runs (145 atoms): 156 to 174 s each on 8 vCPUs (AMD EPYC).", "the molecule O₂ in each method, in our DFT code (2 atoms): 82 s on one H200.", "the molecule H₂ in each method, in our DFT code (2 atoms): 61 s on one H200.", "single points in r²SCAN, HSE06, DD-PBE0, HISS, with the search for lower states, in our DFT code (145 atoms): 97 s on one H100.", "single points in HSE06, with the search for lower states, in our DFT code (145 atoms): 36 s on one H100."]}